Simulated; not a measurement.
{"formula": "CdS", "space_group": "F-43m", "property": "sound speeds, the Debye temperature, and rough estimates of the thermal conductivity", "method": {"name": "Christoffel's equation for sound, starting from the crystal as relaxed in SCAN", "program": "VASP 6.6.1", "run_in": "SCAN", "by_quantity": ["Debye temperature, longitudinal speed of sound, transverse speed of sound: SCAN, from the elastic constants"], "in_general": "The elastic constants, from strained cells in the ground state's own method, give the speeds and the Debye temperature. Cahill's model gives the conductivity of a glass, and Slack's formula a rough one for the crystal, with no scattering calculated and the anharmonicity guessed from Poisson's ratio. In our test on 51 measured crystals, with r²SCAN's elastic constants, Slack's was typically off by a factor of 2.6, either way. The ground state's own program gives the stresses. Our own scripts fit the elastic constants to them, and apply the published formulas."}, "structure": {"cell": {"a": 5.859}, "sites": [["Cd", "4a", 0, 0, 0], ["S", "4c", 0.25, 0.25, 0.25]], "relaxed_in": "SCAN", "starting_structure": "a measured one from the Crystallography Open Database"}, "values": {"longitudinal_sound_speed_of_a_polycrystal_in_km/s": 4.22, "shear_sound_speed_of_a_polycrystal_in_km/s": 1.92, "Debye_mean_of_the_sound_speeds_in_km/s": 2.14, "highest_sound_speed_in_any_direction_in_km/s": 4.51, "lowest_sound_speed_in_any_direction_in_km/s": 1.41, "acoustic_impedance_of_a_polycrystal_in_MRayl": 20.1, "Debye_temperature_from_the_elastic_constants_in_K": 217, "least_lattice_thermal_conductivity_at_300_K_by_Cahill's_model_in_W/(m_K)": 0.5, "lattice_thermal_conductivity_at_300_K_by_Slack's_formula_in_W/(m_K)": 2.6}, "notes_on_the_results": {"notes": ["Sound, from the elastic constants by VASP's SCAN: in a polycrystal 4.22 km/s lengthwise and 1.92 in shear, from a bulk modulus of 61.5 GPa, a shear modulus of 17.7 GPa and a density of 4.77 g/cm³. Its acoustic impedance is 20.1 MRayl.", "The three waves' speeds in km/s are 3.94, 2.37 and 2.37 along a. Over all directions they range from 1.41 to 4.51.", "Debye temperature: 217 K, from a mean speed of 2.14 km/s, which is over the single crystal's directions and weights the slowest waves most.", "Cahill's model gives 0.50 W/(m K) at 300 K for the conductivity that its lattice would have as a glass, which is roughly the least that it could have.", "Slack's formula gives 2.6 W/(m K) at 300 K, for 2 atoms in the primitive cell and a Grüneisen parameter of 2.30, which is only guessed from Poisson's ratio, 0.37. No scattering of phonons was calculated."]}, "run_times": {"this_calculation": ["The learned potential PET-OMat, finite-difference Hessian to precondition DFT's relaxation, 2 runs (2 atoms): 9 s each on 4 vCPUs (Intel Xeon).", "VASP, SCAN relaxation in a fixed cell for the elastic constants, 2 runs (2 atoms, 7×7×7 k-mesh): 94 s (2 steps) and 2.1 min (3 steps) on 4 vCPUs (AMD EPYC).", "Together these used 16 vCPU-minutes."]}}